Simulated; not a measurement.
{"formula": "LaCuPBr", "space_group": "R-3m", "property": "orbital make-up of the electronic states", "method": {"name": "r²SCAN+rVV10, with Löwdin's projections of the states", "program": "our DFT code", "known_error": "In our tests on 61 crystals, our DFT code and VASP agreed within 0.05 eV on a centre and 1 point on a share nine times in ten, but another choice of orbitals often changes a share by 10 to 60% of itself, and typically moves a centre by 0.1 eV, or by 0.3 for an early metal's d and 0.7 for a metal's p."}, "notes": ["Our DFT code projects the states on free atoms' orbitals, made orthogonal by Löwdin's method, and our own script averages over energy, so counts and shares are approximate.", "A shell's centre is the mean energy of the middle 80% of its filled states, over all its element's atoms, and its marks are the means around their 10% and 90% points. Its count includes its share of the bonds, so a formally empty shell has one too.", "Energies are from the valence-band top, and states are counted down to −12 eV, or −17 for La 5d, P 3p and Br 4p. A shell may have gaps between its marks, so its centre is a mean and needn't be a level. Weight in a distant band can pull a mark far out, and the centre too.", "The shares of the highest filled and the lowest empty state are means over any states that are degenerate with them. Those within 0.3 eV can differ, since a flatter band nearby can outweigh that state.", "The rest of the states lies in shells that aren't named, such as most elements' outer s, or in no orbital, as between the atoms. Most metals' empty p shells aren't projected on, so their neighbours' counts and shares take in part of that weight.", "The d shell of La is wide enough to take in part of the neighbours' states, so its weight in the filled states can be too high.", "The f shell of La is empty in the free atom, so its count is mixed in from other states, and its weight in the filled states depends much on the projection.", "r²SCAN puts the empty f levels of La too low, so their share of the lowest empty states can be too high.", "These states are calculated without spin–orbit coupling, which would split Br 4p.", "The remaining notes are on the crystal's structure and ground state.", "r²SCAN+rVV10 puts Cu's and Ag's filled d levels too high, so such a compound's gap is typically 0.6 to 1.1 eV too narrow, and can close."], "structure": {"cell": {"a": 4.107, "c": 39.727}, "sites": [["La", "6c", 0, 0, 0.0784], ["Cu", "6c", 0, 0, 0.3113], ["P", "6c", 0, 0, 0.3708], ["Br", "6c", 0, 0, 0.2057]], "relaxed_in": "r²SCAN+rVV10", "starting_structure": "a calculated one from the Alexandria database"}, "values": {"filled_shells": {"La 5d": {"electrons_per_atom": 2.0, "centre_eV": null, "lower_mark_eV": null, "upper_mark_eV": -0.5}, "La 4f": {"electrons_per_atom": 0.2, "centre_eV": -2.02, "lower_mark_eV": -4.6, "upper_mark_eV": -0.2}, "Cu 3d": {"electrons_per_atom": 9.7, "centre_eV": -2.51, "lower_mark_eV": -3.7, "upper_mark_eV": -1.2}, "P 3p": {"electrons_per_atom": 4.0, "centre_eV": -2.79, "lower_mark_eV": -4.8, "upper_mark_eV": -0.4}, "Br 4p": {"electrons_per_atom": 5.3, "centre_eV": -3.89, "lower_mark_eV": -4.7, "upper_mark_eV": -3.2}}, "shares_within_0.3_eV_of_the_valence_band_top_percent": {"P 3p": 39, "Cu 3d": 33, "La 5d": 17, "La 4f": 4, "Br 4p": 2, "the rest": 4}, "shares_within_0.3_eV_of_the_conduction_band_bottom_percent": {"La 5d": 73, "P 3p": 7, "Cu 3d": 6, "La 4f": 4, "Br 4p": 3, "the rest": 8}, "shares_of_the_highest_filled_state_percent": {"P 3p": 35, "Cu 3d": 29, "La 5d": 24, "La 4f": 6, "Br 4p": 4, "the rest": 2}, "shares_of_the_lowest_empty_state_percent": {"La 5d": 74, "P 3p": 8, "Cu 3d": 7, "La 4f": 2, "Br 4p": 2, "the rest": 8}}, "ground_state": {"method": "r²SCAN+rVV10", "program": "our DFT code", "energy_above_hull_meV_per_atom": 38, "magnetic_order": "none"}, "notes_on_the_results": {"notes": ["Part of La 5d lies far down, among the s bands, which pull its lower mark down to −9.2 eV, and can pull its centre too, which comes out at −3.23 eV, so neither is given as a value."]}, "run_times": {"this_property": ["Our DFT code, r²SCAN+rVV10 single point with density of states (8 atoms, 7×7×7 k-mesh, 16×16×16 k-mesh for the density of states): 34 s on 16 vCPUs (Intel Xeon)."]}}